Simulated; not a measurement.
{"formula": "Al7BN8", "space_group": "Cm", "property": "point defect", "of": {"defect": "Zr on Al's site", "site": ["Al", "4b", 0.3422, 0.2446, 0.1726]}, "method": {"name": "r²SCAN supercell at one k-point, searched from several starting structures in PBEsol, corrected for its size, and set against HSE06's band edges, with the energies of the states that are stable or nearly so from a larger supercell of 240 atoms", "program": "VASP 6.6.1, with our DFT code for the band edges and the permittivity, and pydefect 0.10.1 for the correction", "known_error": "Twenty donors' levels were 0.15 eV from measured ones on average, but the seven deeper than 0.1 eV were 0.4 off and the worst 1.4; formation energies were 0.5 eV off for Schottky and Frenkel pairs, nearly all in halides, and a like calculation of neutral oxygen vacancies was 0.8 eV off; those tests had no larger supercell."}, "notes": ["Where Zr has a partly filled d or f shell, its levels are less sure, since r²SCAN misplaces such a shell.", "Each charge's spin was chosen at a k-point that splits degenerate levels, and in PBEsol unless another came close there, so a higher one may be the true one. Only the nearest neighbours are listed, so longer bonds may be left out. An element's sites are numbered in the order in which the structure lists them. HSE06 often makes so wide a gap too narrow, by a few tenths of an eV or, in the widest, by over 2 eV, so levels may lie further from one edge or both than is given, and one just inside the true gap may be missed. The edges' error also passes into the formation energies of charged states, and of those with a shallow or localised carrier.", "The remaining notes are on the crystal's structure and ground state.", "The gap in r²SCAN is typically 20 to 30% too narrow, by our tests."], "caution": "Some of these results are doubtful; see the notes after them.", "values": {"host_band_gap_eV": 5.09, "stable_charges": [1, 0, -1], "transition_levels": [{"charges": "+1/0", "above_valence_band_eV": 3.77, "below_conduction_band_eV": 1.32}, {"charges": "0/-1", "above_valence_band_eV": 4.3, "below_conduction_band_eV": 0.79}], "formation_energy_with_fermi_level_at_valence_band_top_eV": {"+1": -1.11, "0": 2.65, "-1": 6.95, "-2": 12.14, "-3": 17.34}, "formation_energy_with_fermi_level_in_mid_gap_eV": 1.43, "growth_for_these_energies": {"favours_the_defect": "most", "chemical_potentials_from_elements_at_0_K_eV": {"Zr": -2.88, "Al": -2.23}, "in_equilibrium_with": ["the phases into which the crystal would decompose, in its place", "solid AlN from the Materials Project", "solid ZrN from our own calculations"]}, "unpaired_electrons": {"+1": 0, "0": 1, "-1": 0}, "capture_of_a_carrier": {"charge_before": 0, "captures": "hole", "zero_phonon_line_eV": 3.77, "relaxation_energy_eV": 0.92, "mean_phonon_energy_meV": 85, "huang_rhys_factor": 10.9, "classical_barrier_to_nonradiative_capture_eV": 2.19, "emission_peak_if_radiative_eV": 2.85, "emission_width_at_300_K_eV": 0.68}}, "structure": {"cell": {"a": 9.765, "b": 6.091, "c": 7.182, "beta": 132.7}, "sites": [["Al", "2a", 0, 0, 0], ["Al", "2a", 0.0951, 0, 0.6771], ["Al", "2a", 0.5158, 0, 0.004], ["Al", "4b", 0.2637, 0.2519, 0.5113], ["Al", "4b", 0.3422, 0.2446, 0.1726], ["B", "2a", 0.5887, 0, 0.6741], ["N", "2a", 0.3235, 0, 0.0039], ["N", "2a", 0.4203, 0, 0.6709], ["N", "2a", 0.7938, 0, 0.9766], ["N", "2a", 0.9055, 0, 0.6749], ["N", "4b", 0.0727, 0.2707, 0.5221], ["N", "4b", 0.1504, 0.2458, 0.1743]], "relaxed_in": "r²SCAN", "starting_structure": "an ordered model of a disordered alloy, made by putting other elements into a structure from the Materials Project or the Crystallography Open Database and relaxing it with the learned potential PET-OMat"}, "ground_state": {"method": "r²SCAN", "program": "our DFT code", "energy_above_hull_meV_per_atom": 136, "magnetic_order": "none"}, "notes_on_the_results": {"notes": ["Charges from +1 to −3 were calculated, in a supercell of 96 atoms whose images lie 9.8 Å apart. There, at one mean-value k-point, away from Γ, VASP relaxed 80 defect structures with PBEsol, and then, with r²SCAN, the best at each charge that the defect held. A relaxation stops, often at its first step in the second functional, once it is predicted to gain under 4 meV more in the first or 8 meV in the second, and that gain is counted. One that runs out of steps may have up to 50 meV left. The size correction (after Kumagai and Oba) uses a static permittivity of 8.9 to 9.6 by axis. Each of three sites of Al had its own search through the charges. The numbers here are for the site Al5, on which the defect costs least in r²SCAN, to within 0.05 eV, at a charge of 0. Of the five sites that Al has, only three were calculated.", "Aligned by the mean electrostatic potential, HSE06's valence-band top lies 0.67 eV below r²SCAN's, and its conduction-band bottom 0.06 eV above r²SCAN's, whose gap is 4.35 eV with the supercell's settings. Unless it is said below, a deep level stays put while those edges move, so its depth changes by that edge's shift.", "With r²SCAN, VASP also relaxed the states that are stable or nearly so in a larger supercell, of 240 atoms whose images lie 14.4 Å apart, and corrected them likewise. That changed their energies by −0.04 eV at +1, −0.03 eV at 0, +0.01 eV at −1, −0.04 eV at −2 and +0.15 eV at −3. The results include those changes, while the structures, the relaxation that follows a capture and any other state's energy are the first cell's. Counting from the valence-band top, the first cell alone gave (+1/0) at 3.76 eV; (0/−1) at 4.26 eV.", "At a charge of +1, it has 4 N at 2.01 to 2.08 Å, where Al had 4 N at 1.85 to 1.93 Å. At a charge of 0, with one unpaired electron and 54% of the atoms' spin on one Zr, it has 4 N at 2.06 to 2.12 Å, where Al had 4 N at 1.85 to 1.93 Å. At a charge of −1, it has 4 N at 2.09 to 2.14 Å, where Al had 4 N at 1.85 to 1.93 Å.", "These energies put the crystal 136 meV per atom above its competing phases of other formulas, so it is taken as level with them, which narrows the chemical potentials' range or fixes them.", "At a charge of 0 the defect can capture a hole from the valence-band top, which frees 3.77 eV. The atoms then move, by 1.3 amu^½ Å in mass-weighted distance, and give 0.92 eV to phonons, so the emission peaks at 2.85 eV. Of that relaxation, 0.25 eV is the correction for the cell's size, mostly for the ions' polarisation beyond it. The motion and its forces are only those within the cell. By the forces that set off that motion, the phonons' mean energy is 85 meV, and so the Huang–Rhys factor is 11. That makes the band 0.66 eV wide at half its height in the cold, and 0.68 eV at 300 K. The two states' parabolas cross 2.2 eV up, which is the classical barrier to capture without light. Any error in HSE06's gap passes into these energies. Stiff modes rule the phonons' mean energy, so the Huang–Rhys factor is a lower bound. This isn't the light of a transition within Zr's own d or f shells, which wasn't calculated. In our tests in GaN, this method's emission peaks were 0.15 to 0.9 eV too low.", "The levels on the other sites are only for information, and are from r²SCAN's energies in the first supercell, counted from HSE06's valence-band top. On Al4 it costs 0.26 eV more in mid-gap, and has (+1/0) at 3.91 eV; (0/−1) at 4.41 eV; (−1/−2) at 5.02 eV. On Al3 it costs 0.28 eV more in mid-gap, and has (+1/0) at 3.87 eV; (0/−2) unsettled at 5.01 eV.", "N₂ is taken as no richer than at 1000 K and 1 bar, and all else is at 0 K. With the Fermi level less than 1.11 eV above the valence-band top its energy is below zero, so it would form until it had pushed the Fermi level back. No growth is in equilibrium with so unstable a crystal. Its own atoms' chemical potentials are on average 0.14 eV higher than those that are used, and one element's may be many times that, which would shift the formation energies, but not the levels.", "The functionals r²SCAN, HSE06 and DD-RSH-CAM agree that this defect can turn positive (a donor level) or negative (an acceptor level), but not on its charges: in r²SCAN it is stable at a charge of +1, 0 and −1; in HSE06 and DD-RSH-CAM at +1, 0, −1 and −3. A level counts here however deep it is, and needn't dope the crystal. Further charges may be stable in HSE06 and DD-RSH-CAM. Of the levels that can be compared, (0/−1) differs most: r²SCAN, HSE06 and DD-RSH-CAM put it 84%, 82% and 80% of the way up their gaps, and differ by 4% of the gap. These results aren't independent: each hybrid starts from r²SCAN's structures and spins and tries no other charge, and r²SCAN takes HSE06's band edges.", "Across a series of dopants on Al's site in this crystal, r²SCAN, HSE06 and DD-RSH-CAM agree on the trend of the levels that all three give as values. Among 6 dopants, 19 pairs of those levels have the same charges and lie at least 5% of the gap apart in some functional, and all three put 19 of these pairs in the same order. That leaves out any level that one of them doesn't settle, on which they may agree less. On whether a dopant can turn positive, negative, both or neither anywhere in the gap, they agree for 6 of the 6 whose stable charges all three give."]}, "run_times": {"this_property": ["Our DFT code, r²SCAN single point (16 atoms, 4×4×4 k-mesh): 10 s on 4 vCPUs (AMD EPYC).", "Our DFT code, HSE06 single point (16 atoms, 32 k-points): 18 s on 16 vCPUs (AMD EPYC).", "Our DFT code, r²SCAN single point with band energies (16 atoms, 108 k-points, bands at 4 k-points): 11 s on 4 vCPUs (AMD EPYC).", "Our DFT code, r²SCAN DFPT Γ-point phonons, permittivity and Born charges with their ground state (16 atoms, 4×4×4 k-mesh, further k-points of its own for the field's response): 24 s on 16 vCPUs (AMD EPYC).", "pydefect, finite-size charge corrections, 95 runs: 2 to 4 s each on 4 vCPUs, summing to 4.8 min.", "Its runs, timed or not, include those on the perfect crystal, and any on an element, but not those behind its hull of competing phases."]}}